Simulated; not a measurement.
{"formula": "BaPd2Ge2", "space_group": "Cmcm", "property": "orbital make-up of the electronic states", "method": {"name": "r²SCAN, with Löwdin's projections of the states", "program": "our DFT code", "known_error": "In our tests on 61 crystals, our DFT code and VASP agreed within 0.05 eV on a centre and 1 point on a share nine times in ten, but another choice of orbitals often changes a share by 10 to 60% of itself, and typically moves a centre by 0.1 eV, or by 0.3 for an early metal's d and 0.7 for a metal's p."}, "notes": ["Our DFT code projects the states on free atoms' orbitals, made orthogonal by Löwdin's method, and our own script averages over energy, so counts and shares are approximate.", "A shell's centre is the mean energy of the middle 80% of its filled states, over all its element's atoms, and its marks are the means around their 10% and 90% points. Its count includes its share of the bonds, so a formally empty shell has one too.", "Energies are from the Fermi level, and states are counted down to −12 eV, or −17 for Ba 5p, Ge 4s and Ge 4p. A shell may have gaps between its marks, so its centre is a mean and needn't be a level. Weight in a distant band can pull a mark far out, and the centre too.", "Densities of states are of both spins, and are converged to about 5%, except beside narrow peaks and in dips. Those at the Fermi level are averaged over about 0.1 eV, so beside a steep edge they take in its tail.", "The rest of the states lies in shells that aren't named, such as most elements' outer s, or in no orbital, as between the atoms. Most metals' empty p shells aren't projected on, so their neighbours' counts and shares take in part of that weight.", "The empty d shell of Ba is projected on for the shares, and not for the counts.", "The d shell of Ba is wide enough to take in part of the neighbours' states, so its weight at the Fermi level can be too high.", "These states are calculated without spin–orbit coupling, which would split Ba 5p."], "values": {"filled_shells": {"Ba 5p": {"electrons_per_atom": 6.0, "centre_eV": -13.89, "lower_mark_eV": -14.0, "upper_mark_eV": -13.5}, "Pd 4d": {"electrons_per_atom": 9.3, "centre_eV": -3.52, "lower_mark_eV": -5.1, "upper_mark_eV": -2.1}, "Ge 4s": {"electrons_per_atom": 1.6, "centre_eV": -8.51, "lower_mark_eV": -10.3, "upper_mark_eV": -2.6}, "Ge 4p": {"electrons_per_atom": 3.0, "centre_eV": -2.83, "lower_mark_eV": -5.9, "upper_mark_eV": -0.6}}, "states_at_the_fermi_level_per_eV_per_atom": 0.28, "mean_states_per_eV_per_atom_in_ranges_from_the_fermi_level": {"−1.5 to 0 eV": 0.45, "−0.3 to 0 eV": 0.37, "0 to 0.3 eV": 0.3, "0 to 1.5 eV": 0.4}, "shares_at_the_fermi_level_percent": {"Ge 4p": 46, "Pd 4d": 26, "Ba 5d": 16, "Ge 4s": 6, "the rest": 7}, "states_at_the_fermi_level_per_eV_per_atom_of_its_element": {"Ba 5d": 0.22, "Pd 4d": 0.18, "Ge 4s": 0.041, "Ge 4p": 0.32}}, "structure": {"cell": {"a": 7.092, "b": 5.805, "c": 11.305}, "sites": [["Ba", "4c", 0, 0.2112, 0.25], ["Pd", "8e", 0.2025, 0, 0], ["Ge", "8f", 0, 0.3113, 0.578]], "relaxed_in": "r²SCAN", "starting_structure": "a calculated one from the Alexandria database"}, "ground_state": {"method": "r²SCAN", "program": "our DFT code", "energy_above_hull_meV_per_atom": 0, "magnetic_order": "none"}, "notes_on_the_results": {"notes": ["Within 1.5 eV of the Fermi level the density of states, per eV and atom and averaged over about 0.1 eV, is highest (0.65) at −0.95 eV. Within 1.5 eV of the Fermi level it is lowest (0.27) at +0.05 eV."]}, "run_times": {"this_property": ["Our DFT code, r²SCAN single point with density of states, 2 runs (10 atoms, 256 k-points, 1,350-point k-mesh for the density of states): 28 to 31 s each on 16 vCPUs (AMD EPYC).", "Of these, the runs added for the analysis of the shells (methods run: r²SCAN) used 7.5 vCPU-minutes.", "Of these, the runs added for the analysis of the Fermi level (methods run: r²SCAN) used 8.3 vCPU-minutes.", "A calculation may also rest on runs that weren't added for it."]}}